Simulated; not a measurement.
{"formula": "LiVSi2O6", "space_group": "P2_1/c", "property": "magnetocrystalline anisotropy and orbital moments", "method": {"name": "r²SCAN with spin–orbit coupling, in the projected form, by second variation, without the spins' canting", "program": "dft", "known_error": "Our tests hardly cover such a crystal, and so don't give its error. r²SCAN has no unique form for spins that can tilt. On 60 random magnets with small cells, in the DFT code but with older PAW data and coarser k-meshes, the spin–orbit part in its multicollinear form, which we trust less, differed from the projected form's by a median of 21%, and had the other sign for 6."}, "notes": ["Spin–orbit coupling is added to the collinear state by second variation. In r²SCAN the spin moments within atomic spheres are V ±1.48 μB. This calculation leaves out the U, so its moments and gap differ from the ground state's. Without spin–orbit coupling, and on a rough k-mesh, the gap is about 1.2 eV.", "The anisotropy is for 0 K, and includes the dipolar energy. We haven't tested the orbital moments against measurements.", "The remaining notes are on the crystal's structure and ground state.", "In our tests on oxides, the gap in r²SCAN with a U missed measured ones by 0.5 eV on average, and was about as often too wide as too narrow.", "r²SCAN+U can choose the wrong magnetic order, or give one to a crystal that really has none."], "caution": "Some of these results are doubtful; see the notes after them.", "values": {"anisotropy_constant_MJ_per_m3": 0.0095, "anisotropy_energy_meV_per_magnetic_atom": 0.0061, "easy_axis": "[0.65 0 1]", "hard_axis": "[−0.46 0 1]", "direction_is_clear_of_the_known_error": false, "orbital_moments_μB": {"spins along [0.65 0 1]": {"V": -0.038}, "spins along b": {"V": -0.037}}}, "structure": {"cell": {"a": 9.31, "b": 8.609, "c": 5.281, "beta": 103.14}, "sites": [["Li", "4e", 0.2489, 0.0085, 0.0153], ["V", "4e", 0.2503, 0.6556, 0.018], ["Si", "4e", 0.0491, 0.16, 0.2652], ["Si", "4e", 0.4505, 0.1602, 0.7058], ["O", "4e", 0.1089, 0.2308, 0.0204], ["O", "4e", 0.1202, 0.5095, 0.8058], ["O", "4e", 0.1309, 0.6649, 0.3053], ["O", "4e", 0.369, 0.6632, 0.7268], ["O", "4e", 0.3736, 0.5037, 0.2341], ["O", "4e", 0.3954, 0.2215, 0.4068]], "relaxed_in": "r²SCAN+U (U = 1 eV on V)", "starting_structure": "a measured one from the Crystallography Open Database"}, "ground_state": {"method": "r²SCAN+U", "program": "dft", "energy_above_hull_meV_per_atom": 0, "magnetic_order": "antiferromagnetic"}, "notes_on_the_results": {"notes": ["In the calculated order, spins are opposed in all of the V–V pairs at 3.10 Å. The real crystal's pattern can be another.", "These values may be far off, even in sign, since it is an insulator whose V has 2 of one spin's d orbitals, and none of the other's, over 80% full.", "The easiest direction comes out as [0.65 0 1]. Spins along b cost 0.0061 meV per magnetic atom more, and along [−0.46 0 1], the hardest, 0.1802. The barrier between the first two is K = 0.0095 MJ/m³. K is less than semilocal functionals usually miss by in an insulator, so which direction is easier isn't settled.", "In meV per magnetic atom, the energy along b less that along [0.65 0 1] is made of +0.0044 from spin–orbit coupling in second variation and +0.0017 from the dipolar fields between the atoms (without a sample's shape). Half the change in each element's spin–orbit energy is Li +0.0000, V +0.0048, Si −0.0003, O −0.0001. That splits what two elements cause together equally between them, and would add up to the first part if second order were exact.", "Orbital moments are means over a site's atoms, projected on orthogonalised (Löwdin) atomic orbitals, in second variation, and positive where parallel to the atom's spin.", "The dipolar part is summed over the spin density of the run without spin–orbit coupling. It leaves out each atom's field on itself, taking an atom to be all the points that lie nearest to it. With touching spheres as the atoms, it would be +0.0015 meV per magnetic atom, in place of +0.0017.", "In its projected form, r²SCAN sees the spin density only along the direction that is being tested, so a tilt of the spins away from that direction has no exchange field. Symmetry lets the spins cant when they lie along some of these directions. The projected form leaves out the energy of that canting, which can exceed the whole anisotropy, and reverse its sign. Second variation in the multicollinear form, which includes canting but can also give an ion a false anisotropy, above all one of spin ½, would make the whole energy along b less that along [0.65 0 1] −0.0051 meV per magnetic atom, in place of +0.0061, and [1 0 −0.37] the easiest direction.", "The finest k-mesh has 288 points, with a smearing of 0.05 eV. The directions are compared by their free energies at that smearing. The PAW data and the cutoff, of 594 eV, are the defaults of the DFT code."]}, "run_times": {"this_property": ["r²SCAN single point (40 atoms, 36 k-points, spin-polarised): 33 s on 8 vCPUs (Intel Xeon).", "NumPy and SciPy, dipolar sum over the spin density: 29 s on 8 vCPUs (Intel Xeon).", "r²SCAN single point with force-theorem magnetic anisotropy, continued from the converged state, 2 runs (40 atoms, 36 k-points, 288-point k-mesh for the non-self-consistent bands, spin-polarised): 5.3 min each on 8 vCPUs (Intel Xeon).", "Together these used 93 vCPU-minutes."]}}